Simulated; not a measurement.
{"formula": "Ca5Au2Ge", "space_group": "I4/mcm", "property": "optical response and colour of a metal", "method": {"name": "r²SCAN", "program": "dft", "known_error": "In our tests on 21 metals, its reflectance near 633 nm missed the measured one by 4 percentage points in the median, but by 19 to 28 in copper, TiN and AuAl₂, and in an earlier test by 38 in VN."}, "notes": ["The spectrum is that of independent particles, without local fields or spin–orbit coupling. The free electrons' damping isn't calculated, but taken as 0.1 eV. The transitions between bands are smeared by 0.1 eV, and their lifetimes, which would smooth peaks and dips, are left out.", "A reflectance is a flat surface's at normal incidence, and the colour is that of its mirror reflection in daylight. They and ε are means over polarisations. The film is free-standing and has that mean ε, and the sunlight is AM1.5G. The sphere is far smaller than the wavelength, and a value for a range is a mean over photon energy.", "r²SCAN puts the filled d bands of Au too high, so any transitions from them begin too low, in a true metal by some tenths of an eV.", "The lowest plasmon is taken as the first energy at which ε₁ rises through zero with an ε₂ under 2, or under 5 if that zero is sharp. The strongest peak of energy loss can lie far higher. Over 8 eV ε₁ often grazes zero, so the plasmon can be many eV wide, and another zero could have counted. Its energy hasn't been tested against measurement."], "structure": {"cell": {"a": 7.778, "c": 14.677}, "sites": [["Ca", "4c", 0, 0, 0], ["Ca", "16l", 0.1761, 0.6761, 0.1448], ["Au", "8h", 0.3752, 0.8752, 0], ["Ge", "4a", 0, 0, 0.25]], "relaxed_in": "r²SCAN", "starting_structure": "a calculated one from the Alexandria database"}, "values": {"unscreened_plasma_energy_of_free_electrons_eV": 1.94, "polarisation_of_plasmon_and_onset": "none, as they are those of the mean ε", "lowest_plasmon_eV": 10.7, "interband_onset_eV": null, "reflectance_percent": {"450 nm": 49, "550 nm": 54, "633 nm": 55, "650 nm": 54}, "permittivity_at_633_nm": {"ε1": -2.9, "ε2": 16}, "interband_ε2": {"0.5 eV": 84, "0.75 eV": 42, "1 eV": 25, "1.25 eV": 14, "1.5 eV": 11, "2 eV": 16, "3 eV": 5.5, "5 eV": 5.2}, "plasmonic_quality_−ε1/ε2_at_633_nm": 0.18, "colour_CIELAB": {"L*": 78, "a*": 0, "b*": 5, "C*": 5}, "sunlight_absorbed_by_an_opaque_piece_percent": 45, "daylight_through_a_10_nm_film_percent": 35, "width_of_hyperbolic_range_eV": 0.0, "absorption_of_a_small_sphere_in_water_um2_per_um3": {"400 to 700 nm": 30, "700 to 1350 nm": 9.1}, "mean_interband_ε2_from_800_to_2500_nm": 32}, "ground_state": {"method": "r²SCAN", "program": "dft", "energy_above_hull_meV_per_atom": 41, "magnetic_order": "none"}, "notes_on_the_results": {"notes": ["The free electrons' plasma energy is 1.94 eV (2.0 across c and 1.9 along c). The mean ε₁ first rises through zero at 0.17 eV, but with an ε₂ of 164 that is too damped to count as a plasmon. The lowest zero that is sharp, or has little loss, is the plasmon at 10.70 eV. By axis, the lowest plasmons are: none under 8 eV (a zero at 0.17 eV is too damped) across c and 4.32 eV (a zero at 0.25 eV is too damped) along c.", "Up to 8 eV, the mean ε₂ of the transitions between bands has local peaks of 17 at 1.9 eV and 5.1 at 5.2 eV. It is already over 1 at 0.3 eV, the lowest energy that is looked at, so no onset is given. A clear window, in which it stays under 1 just above the plasmon, is looked for only where the plasmon lies under 5 eV.", "Between 0.5 and 5 eV, a small sphere of it in water absorbs with its most prominent peak at 4.00 eV, where its cross-section for each volume is 68 μm² per μm³ and ε is −1.1 + 3.6i for the polarisation that absorbs most. The sphere's plasmon needs ε₁ near −3.5 and a small ε₂.", "From 4.03 eV to 4.32 eV, ε₁ is negative for one polarisation and positive for another, and that is the widest of several such stretches. But to count as hyperbolic it has to be larger in size than ε₂ in both, and no such range is 0.05 eV wide. Within that stretch it comes nearest at 4.20 eV, where ε is 0.31 + 4.3i across c and −0.55 + 2.9i along c."]}, "run_times": {"this_property": ["r²SCAN single point with independent-particle optics (16 atoms, 147 k-points, 274 bands, k·p interpolation between the k-points): 4.3 min on 4 vCPUs (Intel Xeon)."]}}